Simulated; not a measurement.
{"formula": "BaMnPuO6", "space_group": "P-31c", "property": "relaxed structure and formation energy", "method": {"name": "r²SCAN", "program": "dft", "known_error": "On compounds of Pa to Cm in our tests, with or without rVV10, it missed over 50 measured formation enthalpies by 0.07 to 0.08 eV per atom and 147 volumes by 2.2% on average."}, "notes": ["A learned potential took the relaxation's first steps, and DFT finished it. No distortion of lower symmetry was looked for, except any that an order of spins or orbitals brings, so the crystal may be unstable against one.", "The values with spin–orbit coupling rest on a further run, with no atom moved and the spins started along c. All the others leave it out. With Pa to Cm we haven't tested the coupling's effect on the formation energy against measurement, and it can differ much between functionals and between programs.", "The hull is built from a list of measured and predicted phases of these elements, in the same method. Most of those were relaxed by a learned potential and then loosely by DFT, which in a few left the potential's cell as it was.", "In our tests the cohesive energies of 22 transition metals missed by 0.4 eV per atom on average, and a compound carries its elements' errors in proportion.", "In our tests the cohesive energies of Th to Cm missed by up to 1 eV per atom.", "The density takes Pu's mass number as 244.", "Our list of phases has no other structure of this formula, so none was compared.", "A partly filled 5f shell has several states in r²SCAN, and a calculation can end in one that is up to 0.1 eV per atom above the lowest, with another gap and another ranking of the magnetic orders.", "The moments on plutonium are the spins alone, without the orbital moment, which opposes the spin and is usually as large or larger. The real moments on plutonium, and their order, may be quite different, or they may vanish.", "Plutonium has no stable isotope, so this crystal is radioactive.", "r²SCAN can choose the wrong magnetic order, or give one to a crystal that really has none."], "caution": "Some of these results are doubtful; see the notes after them.", "values": {"formation_energy_eV_per_atom": -2.614, "energy_above_hull_meV_per_atom": 72, "cohesive_energy_eV_per_atom": 5.45, "band_gap_eV": 0.91, "gap_is_direct": false, "least_direct_gap_eV": 0.92, "density_g_per_cm3": 6.32, "volume_Å3_per_atom": 15.53, "magnetic_order": "ferromagnetic", "kind_of_order_is_decided_in_this_method": false, "net_moment_μB_per_formula_unit": 5.0, "formation_energy_with_spin_orbit_eV_per_atom": -2.671, "band_gap_with_spin_orbit_eV": 0.83, "dimensions_of_bonding": 3, "is_polar": false, "nearest_neighbours_Å": {"Mn–O": 1.91, "Pu–O": 2.06, "Ba–O": 2.69}, "neighbours": {"Ba": "6 O at 2.69 Å [BaO₆ octahedron, angles 80 to 100°]", "Mn": "6 O at 1.91 Å [MnO₆ octahedron, angles 83 to 96°]", "Pu": "6 O at 2.06 Å [PuO₆ octahedron, angles 76 to 96°]", "O": "1 Mn at 1.91 Å, 1 Pu at 2.06 Å and 1 Ba at 2.69 Å"}, "shortest_distances_of_other_pairs_Å": {"Mn–Pu": 3.06}, "lowest_mixture_of_other_formulas": [{"formula": "BaPuO4", "space_group": "Pbcm", "share_of_atoms": 0.667, "formation_energy_eV_per_atom": -3.025, "structure_is_by_analogy": true}, {"formula": "MnO2", "space_group": "P4_2/mnm", "share_of_atoms": 0.333, "formation_energy_eV_per_atom": -2.008, "structure_is_from": "the Materials Project"}], "energy_above_that_mixture_meV_per_atom": 72}, "structure": {"cell": {"a": 5.296, "c": 11.513}, "sites": [["Ba", "2b", 0, 0, 0], ["Mn", "2c", "1/3", "2/3", 0.25], ["Pu", "2d", "2/3", "1/3", 0.25], ["O", "12i", 0.0217, 0.3877, 0.1561]], "relaxed_in": "r²SCAN", "before_relaxation": {"source": "a calculated one from the Alexandria database", "space_group": "P-31c", "cell": {"a": 5.372, "c": 11.665}, "sites": [["Ba", "2b", 0, 0, 0], ["Mn", "2c", "1/3", "2/3", 0.25], ["Pu", "2d", "2/3", "1/3", 0.25], ["O", "12i", 0.0096, 0.3814, 0.1551]]}}, "notes_on_the_results": {"notes": ["Through its 6 O, Ba shares corners with 6 Mn and 6 Pu. Through its 6 O, Mn shares edges with 3 Pu, and corners with 6 Ba. Through its 6 O, Pu shares edges with 3 Mn, and corners with 6 Ba.", "The formation energy is relative to bcc Ba, antiferromagnetic δ-Mn (lower in r²SCAN than its usual form), distorted δ-Pu (not its usual form, antiferromagnetic in r²SCAN, unlike the real metal) and O₂ molecules.", "The magnetic order is undecided, since the lowest states are too close to rank with confidence.", "A distortion to a lower symmetry strains the crystal by up to 0.4% and shifts atoms by up to 0.06 Å, which is averaged out in the structure that is given. Before that averaging, Mn has 6 O (2 at 1.85, 2 at 1.90 and 2 at 1.97 Å); Pu has 6 O (2 at 2.00, 2 at 2.07 and 2 at 2.11 Å).", "The band gap is indirect, from a point near k = (0.6, −0.3, 0.1) to M. Both edges of the gap belong to the majority spin. The least direct gap within one spin lies at M. r²SCAN puts the filled 5f levels of plutonium too high and the empty ones too low, so the real gap may be much wider than r²SCAN's, as it was by 1.5 to 2 eV in our tests of three dioxides. Here k is in the reciprocal axes of the conventional cell."]}, "run_times": {"relaxation_and_ground_state": ["The learned potential PET-OMat, first guess at the structure, which DFT may not use (18 atoms): 12 s on 4 vCPUs (AMD EPYC).", "r²SCAN single point, 23 runs (18 atoms): from 14 s (75 k-points, light settings) to 2.6 min (48 k-points, spin-polarised, light settings) on 4 vCPUs (Intel Xeon), summing to 28 min.", "r²SCAN single point, 51 runs (spin-polarised): from 14 s (18 atoms, 108 k-points, light settings) to 8.7 min (36 atoms, 48 k-points, light settings) on 16 vCPUs, summing to 66 min.", "r²SCAN relaxation, 4 runs (spin-polarised): from 3.6 min to 8.5 min (both of those: 36 atoms, 40 k-points, 11 steps) on 16 vCPUs, summing to 21 min.", "r²SCAN single point with band energies, 3 runs (18 atoms, spin-polarised): from 39 s (48 k-points, bands at 17 k-points) to 70 s (147 k-points, bands at 134 k-points) on 16 vCPUs (Intel Xeon), summing to 2.7 min.", "r²SCAN+SOC single point with band energies (18 atoms, 48 k-points, bands at 17 k-points): 4.3 min on 16 vCPUs (Intel Xeon).", "Together these used 27 vCPU-hours."]}}